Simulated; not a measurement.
{"material": "amorphous SiO₂/largely crystalline HfO₂ with an oxide layer of 50% La and 50% Pa", "family": "dipole layers between amorphous silica and largely crystalline hafnia", "design": {"dopant": "La", "codopant": "Pa", "share": 50}, "added_cations_1e14_per_cm2": {"La": 3.63, "Pa": 3.63}, "method": "Learned potentials made this structure. NEP89 quenched the two films, and PET-MAD relaxed them, and then, with every mass set to 25 u, melted the middle of the stack at 5000 K, held it at 3200 K for 4.5 ps, cooled it to 1400 K in 9 ps and then to 100 K, and relaxed it. r²SCAN at 500 eV (PAW, Γ point, dipole correction) then relaxed it for up to 12 steps, towards 0.12 eV/Å. Atoms tagged 0 stayed where the potentials put them, and those tagged 2 moved as one body. The undoped stacks' and crystalline oxides' values were calculated beforehand in the DFT code, with the same PAW files. A threshold shift is the vacuum step of a blank, which is the same stack with a layer of HfO₂, less this stack's.", "check_against_measurements": "This method missed its check: for six elements, differences between mean shifts were 0.32 V off, where 0.25 was allowed and predicting no change gives 0.44. That supports a large change's direction, and not its size. The other quantities are unchecked. No measured shift was compared for Pa.", "limits": "There is no silicon channel, gate metal or fixed charge, and the layer was put at the interface by hand. The potentials have no explicit long-range electrostatics. PET-MAD's energies favour large dipoles more than r²SCAN's do, so it probably exaggerates differences between layers. The slab's free faces can set its gap. The melt's height is fixed by an assumed volume for each oxide, which the added thickness mostly repeats.", "note": "This is one small glass. Its step scatters from glass to glass by 0.6 to 1.2 V, depending on the layer, so only the mean of many is a prediction. A state's shares are as the DFT code divides it among the atoms, and another division would give other shares.", "zero_of_the_shifts": "The blank only adds HfO₂ to HfO₂, which should shift nothing, yet its vacuum step lies 0.26 ± 0.05 V from that of the stack with no layer, for an unknown cause. So the zero of these shifts is unsure by about that much, and those from the blank were mostly more negative than the measured ones.", "threshold_shift_of_all_cells_V": {"mean": -0.387, "standard_error": 0.07, "cells": 128, "mean_from_the_stack_with_no_layer": -0.122}, "r2SCAN": {"vacuum_step_hafnia_less_silica_eV": -1.49, "slab_gap_eV": 2.089, "highest_filled_state_shares": {"Si": 0.01, "O": 0.68, "Hf": 0.0, "La": 0.02, "Pa": 0.29}, "lowest_empty_state_shares": {"Si": 0.0, "O": 0.09, "Hf": 0.0, "La": 0.0, "Pa": 0.9}, "threshold_shift_V": 0.017, "largest_force_left_eV_per_angstrom": 0.088, "dopants": {"La": {"effective_coordination_number": 5.06, "oxygen_bond_angstrom": 2.417, "share_of_its_oxygens_on_Si": 0.58, "share_of_its_oxygens_on_Hf": 0.21}, "Pa": {"effective_coordination_number": 5.03, "oxygen_bond_angstrom": 2.145, "share_of_its_oxygens_on_Si": 0.35, "share_of_its_oxygens_on_Hf": 0.61}}, "Si_O_Si_bridges": 38, "oxygens_on_one_Si": 20, "O_O_bonds": 0}, "structure_from_the_learned_potentials": {"cell_angstrom": [10.5, 10.5, 30.0], "elements": "Si Si O O O O O Si O O Si O O O Si O O O Si O O Si Si O O O O Si O O O O Si O Si O Si O Si O O O O O Si O Si Si Si O O Si Si O O O O O O Si O O O O O Si O Si Si O Si O O O O Hf O Hf Hf Hf O O O O O O Hf Hf Hf O O O Hf Hf Hf O O O O O Hf O O O O Hf Hf O O Hf O Hf O O O Hf Hf O O O Hf Hf O O Hf O Hf Hf O Hf O Hf O O O O O O O O O O O O O O O La O O O O O O O O O Pa O O O Pa O La Pa Pa La La", "tags": "000111010100000011001001000110110001111011011111100000000101101100010110222122122112112112122112112122221111222212121212121111222122111111112222111111111111111111111111", "positions_angstrom": [[7.484, 8.54, 6.326], [7.099, 0.85, 6.314], [1.597, 6.34, 5.984], [3.042, 6.298, 12.177], [5.379, 4.751, 12.27], [8.127, 0.649, 11.847], [4.735, 9.194, 8.992], [2.698, 6.477, 10.624], [6.748, 2.186, 5.448], [5.391, 0.702, 15.355], [2.865, 2.581, 6.451], [6.34, 3.605, 7.558], [8.898, 7.745, 6.372], [1.711, 3.65, 6.014], [1.023, 4.974, 6.625], [5.766, 0.5, 7.214], [3.985, 7.725, 19.253], [1.664, 8.329, 14.887], [5.43, 6.338, 6.089], [4.28, 2.982, 5.811], [6.87, 2.812, 11.194], [6.027, 9.98, 8.464], [9.657, 0.68, 8.145], [10.16, 2.687, 11.644], [5.428, 6.012, 7.704], [2.886, 7.628, 7.94], [1.308, 4.886, 8.227], [5.964, 7.277, 14.84], [1.081, 6.269, 10.571], [9.919, 5.189, 6.433], [6.725, 0.162, 9.736], [8.557, 6.008, 12.102], [6.574, 5.019, 8.341], [10.076, 2.051, 8.939], [5.82, 3.424, 6.018], [1.716, 3.163, 10.196], [7.186, 1.844, 12.465], [5.731, 1.213, 12.886], [8.949, 0.744, 17.052], [6.456, 7.503, 5.66], [3.685, 2.527, 14.13], [9.886, 4.503, 9.818], [7.07, 8.876, 7.874], [9.753, 7.543, 15.621], [5.671, 3.855, 10.975], [6.396, 4.955, 9.933], [0.767, 6.991, 15.215], [4.551, 1.193, 13.998], [8.063, 10.152, 10.543], [3.097, 2.569, 8.05], [2.08, 8.963, 5.854], [1.762, 10.338, 6.685], [2.645, 7.499, 6.336], [8.332, 1.097, 7.334], [2.472, 10.2, 8.128], [7.482, 9.965, 5.514], [10.321, 6.966, 8.384], [2.774, 8.174, 10.304], [4.007, 6.961, 5.646], [0.343, 5.696, 9.291], [3.324, 5.249, 9.701], [2.395, 1.121, 5.93], [9.289, 10.214, 9.414], [4.424, 3.092, 10.244], [0.201, 0.15, 7.014], [9.241, 6.435, 7.263], [7.943, 5.784, 7.954], [0.071, 3.002, 10.148], [3.154, 8.936, 8.862], [0.893, 5.877, 14.023], [3.084, 3.578, 9.438], [5.884, 4.93, 5.362], [5.605, 4.176, 22.622], [5.607, 7.677, 22.615], [8.133, 0.683, 22.816], [7.995, 5.835, 19.175], [8.13, 7.681, 22.813], [4.348, 0.676, 24.199], [5.618, 0.735, 20.577], [9.598, 4.179, 24.211], [2.878, 7.673, 22.806], [6.96, 6.02, 14.5], [6.783, 5.866, 20.932], [0.358, 0.689, 22.618], [1.578, 0.555, 18.792], [1.456, 7.607, 19.003], [4.35, 4.174, 24.205], [0.108, 4.162, 20.537], [2.626, 9.274, 19.058], [5.638, 2.428, 24.579], [10.163, 0.602, 16.034], [0.354, 4.176, 22.628], [9.599, 7.68, 24.2], [8.316, 7.829, 16.934], [10.474, 7.705, 20.413], [3.199, 2.422, 24.634], [7.994, 9.915, 17.025], [4.338, 10.281, 19.417], [0.39, 9.431, 24.562], [3.937, 4.398, 18.86], [1.767, 9.427, 23.095], [0.356, 7.675, 22.617], [2.882, 0.679, 22.809], [3.2, 9.424, 24.62], [9.456, 5.879, 20.665], [0.142, 0.639, 20.395], [5.354, 4.155, 20.471], [6.808, 2.458, 20.965], [8.449, 5.934, 24.633], [9.602, 0.68, 24.202], [5.609, 0.686, 22.62], [1.763, 2.426, 23.108], [4.278, 5.867, 20.878], [5.638, 9.427, 24.567], [1.513, 2.502, 20.788], [7.015, 5.929, 23.104], [2.808, 6.026, 19.505], [8.13, 4.18, 22.825], [1.571, 2.874, 16.936], [3.2, 5.929, 24.63], [5.616, 7.576, 20.463], [7.017, 9.431, 23.103], [1.22, 6.035, 16.526], [6.08, 8.241, 13.518], [8.036, 2.464, 19.19], [4.282, 2.365, 20.444], [4.347, 7.674, 24.194], [1.762, 5.924, 23.107], [8.451, 9.43, 24.631], [0.31, 4.376, 17.08], [0.389, 5.931, 24.579], [7.014, 2.43, 23.11], [6.779, 7.45, 18.881], [7.948, 8.624, 11.014], [3.365, 9.582, 17.095], [7.998, 2.123, 16.955], [1.504, 5.91, 21.026], [5.439, 4.031, 15.708], [1.668, 9.487, 20.907], [1.367, 4.525, 18.94], [8.451, 2.429, 24.638], [5.638, 5.928, 24.571], [0.39, 2.426, 24.582], [2.879, 4.175, 22.822], [9.465, 2.42, 20.679], [4.393, 6.837, 14.764], [9.462, 1.004, 18.614], [3.717, 8.376, 12.991], [6.768, 4.107, 18.976], [6.349, 8.106, 16.181], [9.34, 7.399, 18.63], [7.776, 2.806, 13.662], [9.509, 4.141, 15.519], [6.435, 9.4, 21.002], [7.879, 5.788, 17.076], [9.39, 4.103, 18.671], [3.42, 0.022, 13.801], [7.335, 4.06, 15.661], [5.179, 7.554, 11.134], [6.632, 0.944, 18.852], [9.608, 9.47, 20.547], [2.79, 2.508, 18.763], [4.209, 1.691, 17.469], [9.834, 4.41, 13.043], [5.388, 10.424, 17.241], [6.851, 6.89, 11.755], [3.626, 4.767, 13.998], [1.79, 0.084, 15.644]]}, "structure_after_r2SCAN": {"cell_angstrom": [10.5, 10.5, 30.0], "elements": "Si Si O O O O O Si O O Si O O O Si O O O Si O O Si Si O O O O Si O O O O Si O Si O Si O Si O O O O O Si O Si Si Si O O Si Si O O O O O O Si O O O O O Si O Si Si O Si O O O O Hf O Hf Hf Hf O O O O O O Hf Hf Hf O O O Hf Hf Hf O O O O O Hf O O O O Hf Hf O O Hf O Hf O O O Hf Hf O O O Hf Hf O O Hf O Hf Hf O Hf O Hf O O O O O O O O O O O O O O O La O O O O O O O O O Pa O O O Pa O La Pa Pa La La", "tags": "000111010100000011001001000110110001111011011111100000000101101100010110222122122112112112122112112122221111222212121212121111222122111111112222111111111111111111111111", "positions_angstrom": [[7.484, 8.54, 6.326], [7.099, 0.85, 6.314], [1.597, 6.34, 5.984], [3.188, 6.083, 12.091], [5.508, 4.514, 12.301], [8.272, 0.543, 11.799], [4.735, 9.194, 8.992], [2.781, 6.416, 10.585], [6.748, 2.186, 5.448], [5.821, 0.141, 15.262], [2.865, 2.581, 6.451], [6.34, 3.605, 7.558], [8.898, 7.745, 6.372], [1.711, 3.65, 6.014], [1.023, 4.974, 6.625], [5.766, 0.5, 7.214], [4.508, 7.109, 19.152], [2.158, 7.815, 15.001], [5.43, 6.338, 6.089], [4.28, 2.982, 5.811], [7.0, 2.697, 11.118], [6.027, 9.98, 8.464], [9.657, 0.68, 8.145], [10.213, 2.69, 11.644], [5.428, 6.012, 7.704], [2.886, 7.628, 7.94], [1.308, 4.886, 8.227], [6.375, 6.662, 14.881], [1.153, 6.231, 10.56], [9.919, 5.189, 6.433], [6.769, 0.137, 9.728], [8.764, 6.014, 12.045], [6.574, 5.019, 8.341], [10.076, 2.051, 8.939], [5.82, 3.424, 6.018], [1.75, 3.134, 10.186], [7.373, 1.757, 12.397], [5.91, 1.189, 12.888], [9.434, 0.13, 16.964], [6.456, 7.503, 5.66], [3.837, 1.956, 14.494], [9.911, 4.496, 9.809], [7.07, 8.876, 7.874], [10.232, 6.922, 15.621], [5.759, 3.708, 10.944], [6.422, 4.873, 9.927], [1.292, 6.475, 15.291], [4.868, 0.796, 14.05], [8.129, 10.094, 10.476], [3.097, 2.569, 8.05], [2.08, 8.963, 5.854], [1.762, 10.338, 6.685], [2.645, 7.499, 6.336], [8.332, 1.097, 7.334], [2.472, 10.2, 8.128], [7.482, 9.965, 5.514], [10.321, 6.966, 8.384], [2.846, 8.105, 10.289], [4.007, 6.961, 5.646], [0.367, 5.698, 9.294], [3.378, 5.196, 9.609], [2.395, 1.121, 5.93], [9.341, 10.166, 9.362], [4.463, 3.011, 10.245], [0.201, 0.15, 7.014], [9.241, 6.435, 7.263], [7.943, 5.784, 7.954], [0.103, 3.001, 10.139], [3.154, 8.936, 8.862], [1.423, 5.36, 14.083], [3.124, 3.541, 9.434], [5.884, 4.93, 5.362], [6.141, 3.551, 22.515], [6.143, 7.052, 22.509], [8.669, 0.058, 22.71], [8.54, 5.24, 19.134], [8.666, 7.056, 22.706], [4.884, 0.052, 24.093], [6.139, 0.113, 20.462], [10.134, 3.554, 24.104], [3.414, 7.048, 22.7], [7.477, 5.488, 14.65], [7.308, 5.254, 20.84], [0.894, 0.064, 22.511], [2.105, -0.052, 18.657], [1.992, 6.997, 18.901], [4.886, 3.55, 24.098], [0.651, 3.538, 20.442], [3.154, 8.658, 18.907], [6.174, 1.804, 24.472], [10.63, -0.014, 15.935], [0.89, 3.552, 22.522], [10.135, 7.055, 24.093], [8.77, 7.231, 16.899], [11.028, 7.093, 20.317], [3.735, 1.798, 24.527], [8.438, 9.329, 16.917], [4.885, 9.618, 19.31], [0.926, 8.806, 24.456], [4.491, 3.782, 18.764], [2.303, 8.802, 22.988], [0.892, 7.05, 22.511], [3.418, 0.055, 22.702], [3.736, 8.8, 24.514], [10.013, 5.258, 20.594], [0.675, 0.003, 20.288], [5.888, 3.543, 20.361], [7.351, 1.823, 20.862], [8.985, 5.31, 24.526], [10.138, 0.056, 24.096], [6.145, 0.062, 22.513], [2.299, 1.802, 23.001], [4.81, 5.253, 20.768], [6.174, 8.803, 24.46], [2.06, 1.864, 20.689], [7.551, 5.304, 22.998], [3.351, 5.412, 19.384], [8.666, 3.555, 22.718], [1.97, 2.231, 16.845], [3.736, 5.305, 24.524], [6.133, 6.976, 20.362], [7.553, 8.806, 22.996], [1.738, 5.451, 16.56], [6.404, 7.655, 13.59], [8.563, 1.84, 19.1], [4.824, 1.758, 20.32], [4.883, 7.049, 24.088], [2.298, 5.299, 23.0], [8.987, 8.805, 24.524], [0.763, 3.781, 16.986], [0.925, 5.306, 24.472], [7.55, 1.806, 23.003], [7.318, 6.865, 18.814], [8.046, 8.567, 10.911], [3.958, 8.964, 16.968], [8.533, 1.529, 16.895], [2.057, 5.284, 20.914], [5.847, 3.469, 15.614], [2.212, 8.877, 20.784], [1.926, 3.855, 18.849], [8.987, 1.804, 24.532], [6.174, 5.303, 24.465], [0.926, 1.802, 24.475], [3.415, 3.551, 22.715], [10.01, 1.794, 20.574], [4.822, 6.17, 14.882], [9.951, 0.33, 18.532], [3.963, 7.893, 13.23], [7.311, 3.493, 18.88], [6.748, 7.567, 16.202], [9.852, 6.828, 18.576], [8.034, 2.624, 13.611], [9.931, 3.63, 15.488], [6.973, 8.788, 20.904], [8.378, 5.22, 17.081], [9.917, 3.5, 18.604], [3.799, -0.384, 13.72], [7.745, 3.518, 15.72], [5.343, 7.524, 11.178], [7.103, 0.355, 18.72], [10.151, 8.852, 20.491], [3.296, 1.931, 18.693], [4.554, 0.996, 17.384], [9.991, 4.415, 13.065], [5.912, 9.744, 17.121], [7.043, 6.797, 11.588], [3.913, 4.253, 14.01], [2.334, -0.053, 15.694]]}, "run_times": ["melt and quench of 2 cells with the learned potential PET-MAD, 64 runs (168 atoms): 1,933 to 6,230 s each on 4 vCPUs (AMD EPYC, Intel Xeon).", "r²SCAN relaxation, 128 runs (168 atoms): 371 to 2,107 s each on 16 vCPUs (AMD EPYC, Intel Xeon).", "HSE06 single point, 4 runs (168 atoms): 621 to 896 s each on 16 vCPUs (AMD EPYC, Intel Xeon)."]}